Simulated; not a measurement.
{"formula": "NdYbSe3", "space_group": "Cmcm", "property": "magnetic moments under pressure", "method": {"name": "r²SCAN+rVV10, from cells of slightly less and more volume with the shape and atoms relaxed, at 0 K", "program": "our DFT code", "known_error": "In our tests of r²SCAN on three strongly magnetic metals, the net moment's fall with pressure was within 12% of the measured one in two of them, but three times too small in YFe₂, and in 29 crystals whose d ln m/d ln V was 1 or more, another meta-GGA found no magnetic order in half, and typically differed by a factor of two in the rest; none of those tests used our PAW files with 4f in the core."}, "notes": ["The values leave out spin–orbit coupling.", "The remaining notes are on the crystal's structure and ground state.", "One compound that might be among its lowest competing phases, Nd₄Yb₁₁Se₂₂ (structure by analogy, space group C2/m, with 37 atoms in its primitive cell), went uncalculated, so the energy above the hull may be too low.", "Nd is calculated as trivalent, with its 4f electrons held in the core, so their moment and levels are left out. Its PAW file is pslibrary's, regenerated with an added f projector that was set by agreement with VASP.", "r²SCAN binds trivalent Yb too weakly, by about 0.6 eV for each Yb atom beyond its usual error, and divalent YbCl₂ by 0.4, in our tests against measurement. It also puts Yb's filled 4f levels too high, which narrows the gap of a compound of divalent Yb or closes it.", "r²SCAN+rVV10 can give a metal moments that are too large, or that the real one lacks, and can choose the wrong order."], "caution": "The crystal's structure or ground state is in some doubt; see the notes after the results.", "values": {"log_moment_slope_with_log_volume": -0.47, "hydrostatic_bulk_modulus_GPa": 65.7}, "structure": {"cell": {"a": 4.029, "b": 13.077, "c": 9.916}, "sites": [["Nd", "4c", 0, 0.2517, 0.25], ["Yb", "4a", 0, 0, 0], ["Se", "4c", 0, 0.9129, 0.25], ["Se", "8f", 0, 0.355, 0.5657]], "relaxed_in": "r²SCAN+rVV10", "starting_structure": "a measured one from the Crystallography Open Database"}, "ground_state": {"method": "r²SCAN+rVV10", "program": "our DFT code", "energy_above_hull_meV_per_atom": 35, "magnetic_order_without_the_4f_moments_of_Nd": "antiferromagnetic"}, "notes_on_the_results": {"notes": ["With 2% less and more volume (steps of 0.02 in ln V), and the shape and atoms relaxed, in the same magnetic order, the pressure changes by +1.37 and −1.26 GPa, which is a bulk modulus of 65.7 GPa. Each 1% of volume changes a by 0.29%, b by 0.48% and c by 0.23%.", "The integral of the spin density's size, which is 0.14 μB per atom, changes by +0.89% when squeezed and by −0.99% when stretched, so d ln m/d ln V is −0.47.", "The remaining notes are on the crystal's structure and ground state.", "With an open 4f shell on Yb, the crystal may really have a gap: in our tests r²SCAN left none in NaYbS₂, to which HSE06 gave 2.2 eV."]}, "run_times": {"this_property": ["Our DFT code, r²SCAN+rVV10 relaxation in a fixed cell, 7 runs (20 atoms, 180 k-points, spin-polarised): from 8.3 min (3 steps) to 19 min (5 steps) on 16 vCPUs (AMD EPYC), summing to 87 min."]}}